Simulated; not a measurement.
{"formula": "C10H12ClN3O3S", "space_group": "Cc", "property": "band gap", "method": {"name": "HSE06, without phonons or spin–orbit coupling, but for the values that name the coupling", "program": "dft", "known_error": "In our tests on crystals of molecules or rare-gas atoms, HSE06's gap was 2 to 4.6 eV narrower than our G₀W₀'s and 3.8 narrower than one measured band gap, though 0.3 above one edge of absorption."}, "notes": ["Coordinates of k are in the reciprocal axes of the conventional cell."], "values": {"band_gap_eV": 4.88, "gap_type": "direct", "valence_top_at": "zone-boundary point k = (0, 1, 0)", "conduction_bottom_at": "zone-boundary point k = (0, 1, 0)", "least_direct_gap_eV": 4.88, "band_gap_with_spin_orbit_eV": 4.88}, "structure": {"cell": {"a": 8.343, "b": 15.532, "c": 10.253, "beta": 112.9}, "sites": [["C", "4a", 0, 0.004, 0], ["C", "4a", 0.0149, 0.1409, 0.3436], ["C", "4a", 0.1366, 0.0539, 0.5567], ["C", "4a", 0.1424, 0.1258, 0.4774], ["C", "4a", 0.2958, 0.2053, 0.9272], ["C", "4a", 0.3288, 0.2151, 0.0784], ["C", "4a", 0.3698, 0.1583, 0.1879], ["C", "4a", 0.3827, 0.21, 0.3048], ["C", "4a", 0.3729, 0.4887, 0.8662], ["C", "4a", 0.3781, 0.4167, 0.7876], ["H", "4a", -0.0211, 0.3814, 0.9577], ["H", "4a", 0.02, 0.1979, 0.2845], ["H", "4a", 0.1524, 0.4668, 0.2039], ["H", "4a", 0.1508, 0.4533, 0.3668], ["H", "4a", 0.2118, 0.1499, 0.8832], ["H", "4a", 0.2372, 0.044, 0.6611], ["H", "4a", 0.2351, 0.2631, 0.8685], ["H", "4a", 0.2742, 0.3875, 0.3084], ["H", "4a", 0.2763, 0.4055, 0.6842], ["H", "4a", 0.4176, 0.1932, 0.9144], ["H", "4a", 0.3887, 0.0899, 0.1853], ["H", "4a", 0.4924, 0.4393, 0.559], ["O", "4a", 0.2557, 0.2848, 0.5176], ["O", "4a", 0.3189, 0.295, 0.1256], ["O", "4a", 0.432, 0.1696, 0.6809], ["N", "4a", 0.2294, 0.4512, 0.308], ["N", "4a", 0.3546, 0.292, 0.2703], ["N", "4a", 0.4327, 0.1815, 0.4433], ["S", "4a", 0.3196, 0.1979, 0.5418], ["Cl", "4a", 0.0143, 0.489, 0.4866]], "relaxed_in": "r²SCAN+rVV10", "starting_structure": "a measured one from the Crystallography Open Database"}, "ground_state": {"method": "r²SCAN+rVV10", "program": "dft", "energy_above_hull_meV_per_atom": 281, "band_gap_eV": 3.96, "magnetic_order": "none"}, "notes_on_the_results": {"notes": ["Spin–orbit coupling doesn't change the gap in r²SCAN on this structure, and so is taken not to change HSE06's.", "The remaining notes are on the crystal's structure and ground state.", "Its volume ends 7% smaller than in the measured structure from which it began. The calculation leaves out thermal and zero-point expansion."]}, "run_times": {"this_property": ["HSE06 single point with band energies (60 atoms, 12 k-points, bands at 3 k-points): 45 s on 16 vCPUs (Intel Xeon).", "r²SCAN single point, 2 runs (60 atoms): 10 s (3×3×3 k-mesh) and 37 s (80 k-points) on 16 vCPUs.", "r²SCAN single point with band energies, 3 runs (60 atoms, 3×3×3 k-mesh): from 27 s (bands at 19 k-points) to 1.9 min (bands at 58 k-points) on 16 vCPUs (Intel Xeon), summing to 3.0 min.", "r²SCAN+SOC single point with band energies (60 atoms, 3×3×3 k-mesh, with a search for the band edges over many further k-points): 81 s on 16 vCPUs (AMD EPYC).", "Together these used 94 vCPU-minutes.", "Of these, the runs added for a study of the band edges with spin–orbit coupling (methods run: r²SCAN, r²SCAN+SOC) used 82 vCPU-minutes.", "A calculation may also rest on runs that weren't added for it."]}}